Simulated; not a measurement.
{"formula": "V3Si2O8", "space_group": "Pc", "property": "lattice thermal conductivity", "of": {"temperature_K": 600}, "method": {"name": "the phonons' Boltzmann equation with three-phonon, four-phonon and isotope scattering but none by spins, and wave-like tunnelling between branches, on forces from r²SCAN+U", "program": "The DFT code, phono3py 4.13 and FourPhonon 1.3, with our own scripts for the force constants", "known_error": "In our test of r²SCAN near 300 K on 44 crystals that are bonded in three dimensions, it lay typically 13% above single crystals' measured values and 50% above polycrystals', and one in ten was off by a factor of 2. None of those was a metal or a magnet, or held hydrogen."}, "notes": ["The crystal is taken as perfectly ordered, and any mixing of its elements on one kind of site, as in a solid solution, would usually lower the conductivity, and greatly if their masses differ widely.", "The conductivity is a mean over directions, for the perfect lattice as it is at 0 K, whether or not that survives to this temperature.", "The force constants were fitted to the forces in 142 randomly displaced supercells, with Born charges found by perturbation theory with PBEsol+U, on the crystal as relaxed in that, with a U of 2.4 eV on V.", "The forces are those of the antiferromagnetic state that was calculated, at 0 K. Heat that the spins carry is left out, and so is their scattering of phonons. That scattering would lower the lattice's part, above all where the spins are disordered. In our test at 300 K, MnF₂, MnO and MnTe, and NiO and Fe₂O₃ with a U, came out at 0.7 to 1.4 times their measured conductivities, but Cr₂O₃ at 3.4 times.", "The strongest bonds set the cubic forces' share, which says little of a loosely held atom.", "The carriers' medians are weighted by the heat that each mode carries, and that of the free path needn't be the product of the other two. These medians follow whichever modes still carry the heat, so more scattering can raise them.", "Branches are counted from the lowest at each wavevector.", "The phonons' mesh has 245 wavevectors, and a listed mode's share of the heat is that of all its equivalent wavevectors together. The modes nearest Γ also stand for the longer waves that the mesh misses, so their shares, and those of the lowest frequencies, depend on the mesh.", "Tunnelling between branches is in the conductivity, and is left out of the shares of the heat and of the medians.", "An element's sites are numbered in the order in which the structure lists them.", "The heat capacity and the diffusivity too are the vibrations' alone.", "Wavevectors q are in the reciprocal axes of the conventional cell.", "The remaining notes are on the crystal's structure and ground state.", "In our tests on oxides, the gap in r²SCAN with a U missed measured ones by 0.5 eV on average, and was about as often too wide as too narrow.", "r²SCAN+U can choose the wrong magnetic order, or give one to a crystal that really has none.", "With a U, an order of the d orbitals can distort a crystal far more than it really does."], "values": {"conductivity_W_per_m_K": 7.0, "conductivity_by_axis_W_per_m_K": {"a": 7.1, "b": 7.1, "c": 7.0}, "principal_conductivities_W_per_m_K": [6.8, 7.1, 7.2], "isotopically_pure_conductivity_W_per_m_K": 7.0, "conductivity_in_100_nm_grains_W_per_m_K": 5.0, "conductivity_by_axis_within_one_100_nm_grain_W_per_m_K": {"a": 5.0, "b": 5.0, "c": 5.2}, "frequency_below_which_heat_is_carried_in_100_nm_grains_cm-1": {"50%": 105, "90%": 249}, "percent_of_heat_by_the_lowest_three_branches_in_100_nm_grains": 69, "lattice_thermal_diffusivity_mm2_per_s": 1.9, "isochoric_heat_capacity_MJ_per_m3_K": 3.63, "heat_carriers": {"median_free_path_nm": 36, "median_speed_km_per_s": 4.5, "median_lifetime_ps": 7.3, "percent_of_heat_capacity_that_carries_half_the_heat": 0.45}, "frequency_below_which_heat_is_carried_cm-1": {"50%": 89, "90%": 215}, "percent_of_heat_by_frequency_cm-1": {"0 to 50": 15, "50 to 100": 38, "100 to 150": 28, "150 to 200": 7, "200 to 250": 5, "250 to 300": 3, "over 300": 4}, "percent_of_heat_by_branch": {"1": 27, "2": 26, "3": 25, "4": 4, "5": 3, "6": 1, "7 to 78": 14}, "modes_that_carry_the_most_heat": [{"branch": 3, "at": "q = (0, 1/5, 0)", "equivalent_wavevectors": 2, "frequency_cm-1": 73, "speed_km_per_s": 8.5, "lifetime_ps": 14, "percent_of_heat": 3.8}, {"branch": 3, "at": "q = (1/7, 0, 0)", "equivalent_wavevectors": 2, "frequency_cm-1": 76, "speed_km_per_s": 8.5, "lifetime_ps": 13, "percent_of_heat": 3.5}, {"branch": 3, "at": "q = (1/7, 1/5, 0)", "equivalent_wavevectors": 4, "frequency_cm-1": 100, "speed_km_per_s": 7.9, "lifetime_ps": 8.5, "percent_of_heat": 3.4}, {"branch": 3, "at": "q = (0, 1/5, 1/7)", "equivalent_wavevectors": 4, "frequency_cm-1": 101, "speed_km_per_s": 7.8, "lifetime_ps": 8.5, "percent_of_heat": 3.3}, {"branch": 1, "at": "q = (0, 1/5, 0)", "equivalent_wavevectors": 2, "frequency_cm-1": 36, "speed_km_per_s": 4.4, "lifetime_ps": 36, "percent_of_heat": 2.6}, {"branch": 3, "at": "q = (1/7, 0, −1/7)", "equivalent_wavevectors": 2, "frequency_cm-1": 80, "speed_km_per_s": 8.4, "lifetime_ps": 9.2, "percent_of_heat": 2.5}, {"branch": 3, "at": "q = (0, 0, 1/7)", "equivalent_wavevectors": 2, "frequency_cm-1": 76, "speed_km_per_s": 8.1, "lifetime_ps": 9.8, "percent_of_heat": 2.5}, {"branch": 2, "at": "q = (0, 0, 1/7)", "equivalent_wavevectors": 2, "frequency_cm-1": 41, "speed_km_per_s": 4.5, "lifetime_ps": 30, "percent_of_heat": 2.2}], "heat_capacity_weighted_anharmonic_linewidth_percent_of_frequency": 2.3, "cubic_forces_at_classical_thermal_displacements_percent_of_harmonic": 21, "four_phonon_percent_of_heat_carrying_phonons_scattering": 3, "tunnelling_percent_of_conductivity": 11}, "structure": {"cell": {"a": 6.258, "b": 8.033, "c": 5.877, "beta": 117.11}, "sites": [["V", "2a", 0, 0.0003, 0], ["V", "2a", 0.2698, 0.2537, 0.3781], ["V", "2a", 0.5235, 0.4975, 0.2573], ["Si", "2a", 0.012, 0.3614, 0.7508], ["Si", "2a", 0.5136, 0.135, 0.0011], ["O", "2a", 0.0246, 0.2456, 0.5284], ["O", "2a", 0.0277, 0.2455, 0.9855], ["O", "2a", 0.2493, 0.4912, 0.867], ["O", "2a", 0.275, 0.0038, 0.8875], ["O", "2a", 0.5043, 0.2501, 0.7708], ["O", "2a", 0.5088, 0.2478, 0.228], ["O", "2a", 0.7586, 0.022, 0.1228], ["O", "2a", 0.7694, 0.4737, 0.6337]], "relaxed_in": "r²SCAN+U (U = 1 eV on V)", "starting_structure": "a calculated one from the Alexandria database"}, "ground_state": {"method": "r²SCAN+U", "program": "dft", "energy_above_hull_meV_per_atom": 26, "magnetic_order": "antiferromagnetic"}, "notes_on_the_results": {"notes": ["The direction of the lowest principal value lies 28° from the normal to a and b.", "The conductivity would be 3% higher without four-phonon scattering, and unchanged in the relaxation-time approximation.", "Our own correction for the longest sound waves, which phono3py's mesh samples poorly, gives 17% of the conductivity.", "The grains' walls are taken to scatter every phonon. The conductivity in grains includes 0.79 W/(m K) of tunnelling, which was calculated again with the walls' scattering added to the modes' widths. The values by axis within one grain include tunnelling.", "Tunnelling isn't calculated again for the mean values without four-phonon scattering and with one isotope of each element, but is held at 0.79 W/(m K).", "By the fitted force constants, the lowest optical mode at Γ is 136 cm⁻¹, with 58% of its kinetic energy on V (25% on V1 and 25% on V2), 30% on O and 13% on Si (10% on Si2); and the lowest mode of the waves that double the cell, at q = (0, 1/2, 0), is 87 cm⁻¹, with 47% of its kinetic energy on V (31% on V1 and 15% on V2), 37% on O and 16% on Si (14% on Si2). A mode can be low because its atoms are heavy, so these shares needn't show which atom is held most loosely.", "A separate calculation of its harmonic spectrum, by frozen waves, found no imaginary mode at its own wavevectors.", "The remaining notes are on the crystal's structure and ground state.", "The crystal's relaxation began in space group Cmce with 26 atoms in the primitive cell, and didn't keep that symmetry."]}, "run_times": {"this_property": ["Drawing of randomly displaced supercells: 5 s on 4 vCPUs (Intel Xeon).", "r²SCAN+U single point, 61 runs (spin-polarised): from 26 s (78 atoms, 6 k-points) to 6.9 min (130 atoms, 2×2×2 k-mesh) on 16 vCPUs, summing to 1.8 h.", "r²SCAN+U single point, 72 runs (spin-polarised): from 75 s (78 atoms, 6 k-points) to 15 min (130 atoms, 6 k-points) on 4 vCPUs, summing to 5.4 h.", "r²SCAN+U single point, 13 runs (spin-polarised): from 5 s (78 atoms, 12 k-points) to 7 s (130 atoms, 6 k-points) on one H100 GPU, summing to 74 s.", "PBEsol+U single point, 3 runs (26 atoms, spin-polarised): from 31 s (48 k-points) to 3.1 min (192 k-points) on 4 vCPUs, summing to 4.3 min.", "PBEsol+U search for the lowest filling of the orbitals (26 atoms, 12 k-points, spin-polarised, light settings): 82 s on 4 vCPUs (Intel Xeon 6975P-C).", "PBEsol+U relaxation (26 atoms, 80 k-points, spin-polarised, 10 steps): 6.8 min on 4 vCPUs (Intel Xeon Platinum 8488C).", "PBEsol+U relaxation (26 atoms, 144 k-points, spin-polarised, 2 steps): 5 s on one H100 GPU.", "PBEsol+U single point with band energies (26 atoms, 144 k-points, bands at 276 k-points, spin-polarised): 2.1 min on 16 vCPUs (AMD EPYC).", "PBEsol+U single point with band energies, 2 runs (26 atoms, 144 k-points, spin-polarised): 76 s (bands at 15 k-points) and 1.7 min (bands at 53 k-points) on 4 vCPUs.", "PBEsol+U DFPT permittivity and Born charges with their ground state (26 atoms, 144 k-points, 288-point k-mesh for the field's response in a reduced basis, spin-polarised): 8.3 min on 32 vCPUs (AMD EPYC).", "phono3py and FourPhonon, phonon Boltzmann transport with three-phonon scattering and randomly sampled four-phonon processes, after a fit of force constants to given forces (26 atoms, 245 three-phonon q-points): 24 min on 16 vCPUs (AMD EPYC).", "Together these used 63 vCPU-hours and 80 s of an H100."]}}